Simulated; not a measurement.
{"formula": "Ta2NbRu", "space_group": "Fm-3m", "property": "Mössbauer parameters", "of": {"nucleus": "99Ru"}, "method": {"name": "r²SCAN", "program": "dft", "known_error": "In our tests its isomer shifts missed 11 measured ones by 0.06 mm/s on average, of a range of 1.9."}, "notes": ["The parameters are for atoms at rest. Velocities are for the γ ray of 89.4 keV.", "The isomer shift is against Ru metal, from the density at the nucleus by a straight line that is fitted to the measured shifts of 11 sites. Four of those are complex ions, which we calculated in salts of our own choice.", "The values leave out spin–orbit coupling."], "values": {"sites": {"Ru": {"isomer_shift_mm_per_s": 0.04, "quadrupole_coupling_mm_per_s": 0}}}, "structure": {"cell": {"a": 6.424}, "sites": [["Ta", "8c", 0.25, 0.25, 0.25], ["Nb", "4a", 0, 0, 0], ["Ru", "4b", 0.5, 0.5, 0.5]], "relaxed_in": "r²SCAN", "starting_structure": "a calculated one from the Materials Project"}, "ground_state": {"method": "r²SCAN", "program": "dft", "energy_above_hull_meV_per_atom": 20, "magnetic_order": "none"}, "notes_on_the_results": {"notes": ["By Löwdin's projections, Ru's d orbitals hold 7.23 electrons. These counts move charge from anions to cations, so they compare only between sites with like neighbours, and to about 0.03 electron.", "The remaining notes are on the crystal's structure and ground state.", "The crystal lies 20 meV per atom above another structure of this formula, one from OQMD in space group P4/mmm."]}, "run_times": {"this_property": ["r²SCAN single point with electric field gradients, 2 runs (4 atoms): 17 s (18×18×18 k-mesh) and 33 s (25×25×25 k-mesh) on 4 vCPUs (Intel Xeon).", "r²SCAN single point (4 atoms, 15×15×15 k-mesh): 15 s on 4 vCPUs (Intel Xeon).", "Together these used 4.3 vCPU-minutes."]}}